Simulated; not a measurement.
{"formula": "LuRuO4", "space_group": "P2_1/c", "property": "electric field gradients and quadrupole couplings", "method": {"name": "r²SCAN", "program": "dft", "known_error": "In our tests on 74 crystals, none a known magnet or with a U, 83 quadrupole couplings lay typically 10% from the measured ones, but small ones can be far off, and in four salts with nearly degenerate d orbitals Fe's Mössbauer splittings were mostly 1.6 to 3 times too large."}, "notes": ["The gradients are for atoms at rest. Vzz is the tensor's principal value of largest size. A coupling is the size of eQVzz/h, for the isotope's tabulated quadrupole moment Q (Stone, IAEA, INDC(NDS)-0833, 2021). A site's number counts its element's sites in the structure's order.", "Spin–orbit coupling is left out, which can move the gradients at and beside Lu. In our tests it moved some heavy elements' by next to nothing, and Bi's in Bi₂Se₃ by over half.", "The gradients are those of the magnetic state, whose order, uneven filling of the orbitals or slight distortion can give a site a gradient or an asymmetry that the structure's symmetry forbids. Where it makes a site's atoms differ, the largest is given. An NQR line leaves out the hyperfine field of that order, which would split it.", "The remaining notes are on the crystal's structure and ground state.", "r²SCAN can choose the wrong magnetic order, or give one to a crystal that really has none."], "caution": "The crystal's structure or ground state is in some doubt; see the notes after the results.", "structure": {"cell": {"a": 7.408, "b": 5.214, "c": 7.298, "beta": 98.72}, "sites": [["Lu", "4e", 0.1527, 0.2176, 0.3892], ["Ru", "4e", 0.337, 0.729, 0.1959], ["O", "4e", 0.1078, 0.5205, 0.176], ["O", "4e", 0.1874, 0.0128, 0.1174], ["O", "4e", 0.3296, 0.6255, 0.9416], ["O", "4e", 0.4341, 0.1025, 0.8055]], "relaxed_in": "r²SCAN", "starting_structure": "a guess, made by putting other elements into another crystal's structure, and relaxing or resizing it with learned potentials"}, "values": {"sites": {"Lu": {"Vzz_1e21_V_per_m2": 15.3, "asymmetry": 0.67, "isotope": "175Lu", "quadrupole_coupling_size_MHz": 1295, "highest_NQR_line_MHz": 264}, "Ru": {"Vzz_1e21_V_per_m2": 2.68, "asymmetry": 0.53, "isotope": "101Ru", "quadrupole_coupling_size_MHz": 29.8, "highest_NQR_line_MHz": 8.54}, "O1": {"Vzz_1e21_V_per_m2": 6.8, "asymmetry": 0.26, "Vzz_axis": "towards a neighbouring Ru", "isotope": "17O", "quadrupole_coupling_size_MHz": 4.21, "highest_NQR_line_MHz": 1.25}, "O2": {"Vzz_1e21_V_per_m2": 6.94, "asymmetry": 0.15, "Vzz_axis": "towards a neighbouring Ru", "isotope": "17O", "quadrupole_coupling_size_MHz": 4.29, "highest_NQR_line_MHz": 1.28}, "O3": {"Vzz_1e21_V_per_m2": 8.47, "asymmetry": 0.26, "Vzz_axis": "along c", "isotope": "17O", "quadrupole_coupling_size_MHz": 5.24, "highest_NQR_line_MHz": 1.55}, "O4": {"Vzz_1e21_V_per_m2": 6.56, "asymmetry": 0.11, "Vzz_axis": "at 22° to its shortest bond (to Ru)", "isotope": "17O", "quadrupole_coupling_size_MHz": 4.06, "highest_NQR_line_MHz": 1.22}}}, "ground_state": {"method": "r²SCAN", "program": "dft", "energy_above_hull_meV_per_atom": 0, "magnetic_order": "antiferromagnetic"}, "notes_on_the_results": {"notes": ["By Löwdin's projections, O1's p orbital along the axis of Vzz holds 1.55 electrons, and the two across it 1.71 each on average; O2's p orbital along the axis of Vzz holds 1.51 electrons, and the two across it 1.69 each on average; O3's p orbital along the axis of Vzz holds 1.50 electrons, and the two across it 1.69 each on average. These counts move charge from anions to cations, so they compare only between sites with like neighbours, and to about 0.03 electron. In our tests an imbalance of under 0.2 electron followed the gradient poorly.", "The remaining notes are on the crystal's structure and ground state.", "Without a U, the gap in r²SCAN of a compound with moments on an open d shell can be several times too narrow.", "The ground state leaves out spin–orbit coupling, which is strong on Ru, and can change or remove the moments, and with them the order and any gap."]}, "run_times": {"this_property": ["r²SCAN single point with electric field gradients (48 atoms, 80 k-points, spin-polarised): 80 s on 16 vCPUs (AMD EPYC).", "r²SCAN single point (48 atoms, 80 k-points, spin-polarised): 98 s on 16 vCPUs (AMD EPYC).", "Together these used 47 vCPU-minutes."]}}